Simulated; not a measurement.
{"conductor": "Mo (bcc)", "boundary": "Σ5 (001) twist boundary", "disorientation_deg": 36.9, "guest": "P", "series": ["The resistance that guests add to the Σ5 (001) twist boundary of Mo (bcc)", "The resistance that P adds to conductors' grain boundaries"], "method": "Landauer transmission at zero bias between two semi-infinite perfect crystals, from plane-wave PAW DFT in our DFT code, in r²SCAN, PBEsol and LAK (the meta-GGA of Lebeda, Aschebrock and Kümmel), all on one structure. The junction's potential comes from a slab of 166 atoms, with about 15 Å or more of each crystal, k-points that span 38 Å or more, a Gaussian smearing of 0.1 eV and no search for lower electronic states. Each crystal's potential comes from a bulk run of its own. The plane waves fade out smoothly around 450 eV in r²SCAN, 300 eV in PBEsol and 570 eV in LAK. The conductance per area, G, is averaged over the electrons' energies at 300 K, with the atoms at rest, and is summed over 610 inequivalent k-points in r²SCAN, which the program refined. With G₁ and G₂ the perfect crystals' ballistic conductances, the specific resistance is 1/G − (1/G₁ + 1/G₂)/2, a formula that takes the arriving electrons' directions to be randomised. 1 fΩ m² is 10⁻¹⁵ Ω m². Those sizes and methods are of the cell with 2.01 guests per nm². The clean boundary has the same cutoffs, in its own repeat.", "structure_found_by": "The clean boundary is flat, ordered and at 0 K. 1,030 trials on interatomic potentials, ranked by the learned potential PET-MAD, proposed its forms. r²SCAN relaxed the best in a periodic bicrystal, whose boundaries are about 13 Å apart, and this is the lowest that ended soundly, or the simplest that ties with it. It was then set between two perfect crystals at r²SCAN's lattice, which were held at the offset of that bicrystal's grains, and r²SCAN relaxed the 21 Å between them again, in a slab with about 7 Å or more of each. At 1.01 guests per nm², a learned potential proposed the guest's sites, r²SCAN relaxed 7 of them, and the lowest sound one was taken. Each denser cell starts from that site in a smaller repeat, with no new search, so it needn't be the lowest form at its coverage, and whether it would form wasn't calculated. Every cell was relaxed as a bicrystal with guests at one of its two boundaries, whose grains could part and slide, and then between perfect crystals as the clean one was. The guests are an ordered array, and not a random one. The dilute guest had no moment over 0.1 μB, so no cell has spin.", "tests": "On 15 ordered grain boundaries in 11 conductors, 25 Å of each crystal in the slab changed the resistance by at most 0.5%. Relaxing a region about 10 Å thicker around each of those boundaries changed its resistance by at most 2%. As a second code, SIESTA with TBtrans repeated 200 of our smaller ordered boundaries in PBEsol, on the same structures and by the same formula. Of those, 95 had a guest, and 183 were drawn at random. It gave no result on 2 more. Our DFT code's whole resistance differed from SIESTA's by a median 1.3%, and by at most 20%. In seven null tests, in which the guest was the host's own atom in a shaken supercell, the resistance came within 1.5% of the clean boundary's, and our margin for a real change is twice that. Without the refined run, what the guests add in the main method moved by a median 0.2% of the clean boundary's resistance, and by at most 3%, in 51 cells of 19 cases. A null test at copper's coherent twin was then 3.6% off, so without that run the margin is 7% at a boundary that reflects under a tenth.", "lab_check": "We found no usable measurement of what a known amount of an impurity adds to a boundary's resistance. On elemental metals' clean boundaries this method missed its lab check, as in earlier studies, since real polycrystals resisted up to several times as much.", "the_dilute_site": {"about": "In r²SCAN, PBEsol and RPBE, on r²SCAN's structures, scaled to each method's lattice, at a fixed length and at 0 K. A negative energy favours the boundary over the guest's lowest site in the bulk. In 20 tests, twice the area moved such an energy by about 0.04 eV on average (3 to 6% of the mean size), and by 0.2 eV at most. The lab check above isn't of these energies.", "sort": "in place of Mo", "distance_from_the_boundary's_plane_A": 0.6, "segregation_energy_eV": {"r²SCAN": -1.78, "PBEsol": -1.51, "RPBE": -1.58}}, "by_coverage": [{"guests_per_nm2": 1.01, "guests'_spacing_along_their_rows_and_between_those_A": [10.0, 9.9], "doubts": ["Some of these results are doubtful; see the notes after them."], "results": {"r²SCAN": {"specific_resistance_fOhm_m2": 1.13, "conductance_per_fOhm_m2": 0.516, "perfect_crystal's_ballistic_conductance_per_fOhm_m2": 1.24, "percent_of_channels_reflected": 58.3, "percent_that_must_reflect_for_want_of_a_channel_at_the_same_wavevector_of_this_cell": 4.0, "program's_estimate_of_the_k_sum's_error_in_the_conductance_percent": 0.6}, "PBEsol": {"specific_resistance_fOhm_m2": 1.07, "conductance_per_fOhm_m2": 0.5382, "perfect_crystal's_ballistic_conductance_per_fOhm_m2": 1.27, "percent_of_channels_reflected": 57.7, "percent_that_must_reflect_for_want_of_a_channel_at_the_same_wavevector_of_this_cell": 4.0, "program's_estimate_of_the_k_sum's_error_in_the_conductance_percent": 0.6}, "LAK": {"specific_resistance_fOhm_m2": 1.21, "conductance_per_fOhm_m2": 0.4894, "perfect_crystal's_ballistic_conductance_per_fOhm_m2": 1.2, "percent_of_channels_reflected": 59.1, "percent_that_must_reflect_for_want_of_a_channel_at_the_same_wavevector_of_this_cell": 3.0, "program's_estimate_of_the_k_sum's_error_in_the_conductance_percent": 0.7}}, "clean_boundary's_specific_resistance_fOhm_m2": {"r²SCAN": 1.12, "PBEsol": 1.07, "LAK": 1.19}, "added_resistance_fOhm_m2": {"r²SCAN": 0.01, "PBEsol": 0.0, "LAK": 0.02}, "added_as_percent_of_the_clean": {"r²SCAN": 1, "PBEsol": 0, "LAK": 2}, "agreement": "The change is within our margin of 3% in every method.", "in_r²SCAN": {"guest's_neighbours_within_1.25_times_its_shortest_bonds_A": {"Mo": [2.49, 2.51, 2.53, 2.55, 2.58, 2.65, 2.68, 2.74, 2.81, 2.88]}, "widening_over_the_clean_boundary_A": -0.02, "grains'_slide_from_the_start_A": 0.1, "largest_change_in_a_distance_under_3.5_A_from_the_start_A": 0.07, "guest's_Bader_charge_e": -1.14}, "notes_on_the_results": {"doubts": ["In r²SCAN and PBEsol and LAK this cell or the clean one lacks the second, refined self-consistent run, so their difference is less sure.", "In the transmission's longer slab r²SCAN leaves a force of 0.12 eV/Å on a relaxed atom."]}}, {"guests_per_nm2": 2.01, "guests'_spacing_along_their_rows_and_between_those_A": [7.0, 7.1], "doubts": ["Some of these results are doubtful; see the notes after them."], "results": {"r²SCAN": {"specific_resistance_fOhm_m2": 1.09, "conductance_per_fOhm_m2": 0.5253, "perfect_crystal's_ballistic_conductance_per_fOhm_m2": 1.23, "percent_of_channels_reflected": 57.4, "percent_that_must_reflect_for_want_of_a_channel_at_the_same_wavevector_of_this_cell": 7.0, "program's_estimate_of_the_k_sum's_error_in_the_conductance_percent": 0.7}, "PBEsol": {"specific_resistance_fOhm_m2": 1.04, "conductance_per_fOhm_m2": 0.5482, "perfect_crystal's_ballistic_conductance_per_fOhm_m2": 1.27, "percent_of_channels_reflected": 56.9, "percent_that_must_reflect_for_want_of_a_channel_at_the_same_wavevector_of_this_cell": 7.0, "program's_estimate_of_the_k_sum's_error_in_the_conductance_percent": 0.6}, "LAK": {"specific_resistance_fOhm_m2": 1.17, "conductance_per_fOhm_m2": 0.4994, "perfect_crystal's_ballistic_conductance_per_fOhm_m2": 1.2, "percent_of_channels_reflected": 58.2, "percent_that_must_reflect_for_want_of_a_channel_at_the_same_wavevector_of_this_cell": 6.0, "program's_estimate_of_the_k_sum's_error_in_the_conductance_percent": 0.7}}, "clean_boundary's_specific_resistance_fOhm_m2": {"r²SCAN": 1.12, "PBEsol": 1.07, "LAK": 1.19}, "added_resistance_fOhm_m2": {"r²SCAN": -0.02, "PBEsol": -0.03, "LAK": -0.02}, "added_as_percent_of_the_clean": {"r²SCAN": -2, "PBEsol": -3, "LAK": -2}, "agreement": "The change is within our margin of 3% in every method.", "in_r²SCAN": {"guest's_neighbours_within_1.25_times_its_shortest_bonds_A": {"Mo": [2.47, 2.5, 2.52, 2.55, 2.57, 2.63, 2.66, 2.67, 2.73, 2.92]}, "widening_over_the_clean_boundary_A": -0.04, "grains'_slide_from_the_start_A": 0.37, "largest_change_in_a_distance_under_3.5_A_from_the_start_A": 0.3, "guest's_Bader_charge_e": -1.15}, "notes_on_the_results": {"doubts": ["From its start at the searched site the grains slid by 0.4 Å, and neighbours' distances changed by up to 0.3 Å. So the boundary has changed its form, and the added resistance includes that.", "In r²SCAN and PBEsol and LAK this cell or the clean one lacks the second, refined self-consistent run, so their difference is less sure.", "In the transmission's longer slab r²SCAN leaves a force of 0.12 eV/Å on a relaxed atom."]}}], "the_boundary": {"about": "In r²SCAN, for the clean boundary in the periodic bicrystal. A bond joins atoms within 3.8 Å. An atom is disturbed if its neighbours lie, as a root mean square, over a tenth of the shortest bond from their places in either grain.", "lattice_constants_A": [3.151, 3.151, 3.151], "energy_J_m2": 2.285, "excess_volume_A3_per_A2": 0.18, "repeat's_area_A2": 49.6, "the_boundary's_plane_is": "no mirror or glide plane", "disturbed_atoms_per_nm2": 36.3, "net_bonds_missing_per_nm2": 8.1, "shortest_distances_A": {"bicrystal": {"Mo–Mo": 2.51}, "bulk": {"Mo–Mo": 2.73}}}, "structure_at_2.01_guests_per_nm2": {"guest's_place_among_the_atoms_between_counted_from_0": 30, "repeat_in_the_plane_A": [[4.9818, -4.9818, 0.0], [4.9818, 4.9818, 0.0]], "lower_crystal": {"fills_the_heights_below_A": 2.61, "vectors_A": [[2.9891, -0.9964, 0.0], [0.9964, 2.9891, 0.0], [-1.9927, -0.9964, 1.5754]], "atoms_A": [["Mo", 1.497, -0.493, 6.549]]}, "atoms_between_A": [["Mo", 5.483, 1.504, 3.406], ["Mo", 1.498, -0.489, 3.406], ["Mo", 2.495, 2.501, 3.406], ["Mo", 8.471, 0.509, 3.405], ["Mo", 4.488, -1.484, 3.404], ["Mo", 3.489, 0.512, 4.964], ["Mo", 4.489, 3.501, 4.97], ["Mo", 5.483, -3.473, 4.96], ["Mo", 6.482, -0.485, 4.971], ["Mo", 2.496, -2.481, 4.963], ["Mo", 1.498, -0.482, 6.557], ["Mo", 4.491, -1.477, 6.552], ["Mo", 2.498, 2.511, 6.56], ["Mo", 8.474, 0.514, 6.563], ["Mo", 5.488, 1.511, 6.567], ["Mo", 5.492, -3.466, 8.092], ["Mo", 3.492, 0.515, 8.104], ["Mo", 2.496, -2.475, 8.105], ["Mo", 6.481, -0.476, 8.14], ["Mo", 4.497, 3.491, 8.137], ["Mo", 4.506, -1.471, 9.682], ["Mo", 1.481, -0.495, 9.686], ["Mo", 8.467, 0.488, 9.693], ["Mo", 7.492, -2.426, 9.698], ["Mo", 5.496, 1.502, 9.721], ["Mo", 5.513, -3.445, 11.127], ["Mo", 3.378, 0.492, 11.139], ["Mo", 2.619, -2.424, 11.209], ["Mo", 4.559, 3.414, 11.349], ["Mo", 6.391, -0.388, 11.389], ["P", 8.589, 0.442, 12.419], ["Mo", 7.462, -2.218, 12.867], ["Mo", 1.142, -0.128, 13.124], ["Mo", 4.593, -2.206, 13.242], ["Mo", 6.66, 1.722, 13.411], ["Mo", 4.031, 0.632, 13.458], ["Mo", 4.763, 2.738, 14.861], ["Mo", 5.86, -0.389, 14.899], ["Mo", 8.781, 0.693, 14.902], ["Mo", 2.786, -1.311, 14.929], ["Mo", 1.769, 1.611, 14.997], ["Mo", 7.776, -1.329, 16.414], ["Mo", 4.76, -2.318, 16.451], ["Mo", 0.802, -0.332, 16.442], ["Mo", 6.759, 1.667, 16.462], ["Mo", 3.821, 0.663, 16.477], ["Mo", 4.787, 2.669, 18.02], ["Mo", 8.776, 0.669, 18.025], ["Mo", 5.8, -0.325, 18.034], ["Mo", 2.796, -1.328, 18.036], ["Mo", 1.799, 1.66, 18.05], ["Mo", 7.78, -1.316, 19.592], ["Mo", 4.787, -2.316, 19.6], ["Mo", 6.781, 1.669, 19.603], ["Mo", 0.804, -0.323, 19.597], ["Mo", 3.796, 0.676, 19.603], ["Mo", 5.789, -0.322, 21.186], ["Mo", 4.791, 2.668, 21.184], ["Mo", 8.776, 0.678, 21.183], ["Mo", 2.799, -1.316, 21.184], ["Mo", 1.803, 1.671, 21.188], ["Mo", 4.792, -2.308, 22.749], ["Mo", 3.798, 0.682, 22.749], ["Mo", 7.782, -1.312, 22.749], ["Mo", 6.786, 1.677, 22.748], ["Mo", 0.809, -0.314, 22.75]], "upper_crystal": {"fills_the_heights_above_A": 23.542, "vectors_A": [[2.9891, 0.9964, 0.0], [-0.9964, 2.9891, 0.0], [-0.9964, -1.9927, 1.5754]], "atoms_A": [["Mo", 6.789, 1.682, 19.604]]}}, "run_times": ["r²SCAN relaxation between two leads, in our DFT code (106 atoms): 16 s on one H200.", "r²SCAN relaxation of a bicrystal and its third vector, in our DFT code, 3 runs (82 to 164 atoms): 91 to 304 s each on 32 vCPUs (AMD EPYC, AMD EPYC 9755, Intel Xeon).", "r²SCAN relaxation between two leads, in our DFT code, 2 runs (106 to 212 atoms): 416 to 491 s each on 32 vCPUs (AMD EPYC, AMD EPYC 9755).", "r²SCAN transmission in our DFT code, 2 runs (166 to 332 atoms): 197 to 668 s each on one H100.", "PBEsol transmission in our DFT code, 2 runs (166 to 332 atoms): 213 to 550 s each on one H100.", "LAK transmission in our DFT code, 3 runs (166 to 332 atoms): 234 to 801 s each on one H100.", "r²SCAN transmission in our DFT code (166 atoms): 4,591 s on 32 vCPUs (AMD EPYC 9755).", "PBEsol transmission in our DFT code (166 atoms): 4,577 s on 32 vCPUs (AMD EPYC 9755).", "r²SCAN relaxation of a bicrystal and its third vector, in our DFT code (82 atoms): 16 s on one H100."]}